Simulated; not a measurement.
{"series": "decomposition of an adsorbed fragment, as the crystal changes (reaction: SnH₃* → SnH₂* + H*; face: (001)-2×1; cover of the other sites: none; site: the two atoms of one dimer; other atom's group: H)", "what_changes": "the crystal", "about": "These values are gathered from the members' own records, and the series may have further members that aren't given here. A pair of members is compared in the methods that have both. The methods disagree on it if two put it in opposite orders, each by more than any stated margin, and it's otherwise too close to tell if one is within that margin. Signs are counted likewise. A percentage is null where the mean size is within the margin. Agreement between methods doesn't show that they're right.", "quantities": [{"quantity": "the reaction energy, in eV", "methods_and_checks": ["Plane-wave PAW DFT on slabs in the DFT code, with no zero-point terms. A learned potential proposed the structures, r²SCAN+rVV10 converged them, and any other method is a single point on those. This sort of step missed our check against measurements. Against a barrier that we estimated from the measured lifetime of SiH₃ on Si(001) and an assumed prefactor, with zero-point terms added and the lowest of our mechanisms, r²SCAN+rVV10 was 0.34 eV too low (36% of its size). On the same structures the error was 0.34 eV (37%) in HSE06-D3(BJ), 0.53 eV (56%) in rev-vdW-DF2, 0.40 eV (43%) in RPBE. RPBE has no dispersion term, so can put a state that dispersion binds, as it does a large adsorbed molecule, far too high. The methods' agreement is therefore also counted without it."], "members": [{"member": "Ge, at the two atoms of one dimer (Ge–SnH₃ and Ge–H)", "note": "Its own record lists a doubt.", "r²SCAN+rVV10": -0.83, "HSE06-D3(BJ)": -0.76, "rev-vdW-DF2": -0.61, "RPBE": -0.53}, {"member": "Si, at the two atoms of one dimer (Si–SnH₃ and Si–H)", "note": "Its own record lists a doubt.", "r²SCAN+rVV10": -1.43, "HSE06-D3(BJ)": -1.36, "rev-vdW-DF2": -1.27, "RPBE": -1.2}], "agreement": {"margin": 0.03, "all methods but RPBE": {"on_each_member's_sign": {"agree": 2, "disagree": 0}, "on_each_pair's_order": {"agree": 1, "disagree": 0}}, "all methods": {"on_each_member's_sign": {"agree": 2, "disagree": 0}, "on_each_pair's_order": {"agree": 1, "disagree": 0}}, "HSE06-D3(BJ) against r²SCAN+rVV10": {"on_each_member's_sign": {"agree": 2, "disagree": 0}, "on_each_pair's_order": {"agree": 1, "disagree": 0}, "mean_difference": 0.07, "mean_absolute_difference_as_percent_of_the_mean_size": 6.2, "mean_absolute_difference_in_changes_between_members_as_percent_of_their_mean_size": 0.0}, "rev-vdW-DF2 against r²SCAN+rVV10": {"on_each_member's_sign": {"agree": 2, "disagree": 0}, "on_each_pair's_order": {"agree": 1, "disagree": 0}, "mean_difference": 0.19, "mean_absolute_difference_as_percent_of_the_mean_size": 16.8, "mean_absolute_difference_in_changes_between_members_as_percent_of_their_mean_size": 10.0}, "RPBE against r²SCAN+rVV10": {"on_each_member's_sign": {"agree": 2, "disagree": 0}, "on_each_pair's_order": {"agree": 1, "disagree": 0}, "mean_difference": 0.265, "mean_absolute_difference_as_percent_of_the_mean_size": 23.5, "mean_absolute_difference_in_changes_between_members_as_percent_of_their_mean_size": 11.7}}}]}